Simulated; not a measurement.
{"formula": "KCeCr2O8", "space_group": "P-3m1", "property": "orbital make-up of the electronic states", "method": {"name": "r²SCAN+U (U = 1 eV on Ce and 1 eV on Cr), with Löwdin's projections of the states", "program": "dft", "known_error": "We haven't tested it with a U on an f shell, and without a U another choice of orbitals often changes a share by 10 to 60% of itself, and typically moves a centre by 0.1 eV, or by 0.3 for an early metal's d and 0.7 for a metal's p."}, "notes": ["The DFT code projects the states on free atoms' orbitals, made orthogonal by Löwdin's method, and our own script averages over energy, so counts and shares are approximate.", "A shell's centre is the mean energy of the middle 80% of its filled states, over all its element's atoms, and its marks are the means around their 10% and 90% points. Its count includes its share of the bonds, so a formally empty shell has one too.", "What a shell has below the lowest energy that is counted, as in the 2s bands of N, O and F, is left out, so its count can be short.", "Energies are from the valence-band top, and states are counted down to −12 eV, or −17 for K 3p. A shell may have gaps between its marks, so its centre is a mean and needn't be a level. Weight in a distant band can pull a mark far out, and the centre too.", "The U lowers the filled states of the shell that it acts on and raises the empty ones, so these figures depend on its size.", "The shares of the highest filled and the lowest empty state are means over any states that are degenerate with them. Those within 0.3 eV can differ, since a flatter band nearby can outweigh that state.", "The rest of the states lies in shells that aren't named, such as most elements' outer s, or in no orbital, as between the atoms. Most metals' empty p shells aren't projected on, so their neighbours' counts and shares take in part of that weight.", "The d shell of Ce is wide enough to take in part of the neighbours' states, so its weight in the filled states can be too high.", "These states are calculated without spin–orbit coupling, which would split Ce 4f.", "The remaining notes are on the crystal's structure and ground state.", "In our tests on UO₂, CeO₂ and CeF₃, the gap in r²SCAN+U was about 1 to 3 eV too narrow (against the measured gaps in Chen and Kaltsoyannis, J. Phys. Chem. C 126, 11426, 2022; Lukens et al., Chemical Science, 2023; and Itoh et al., Journal of Luminescence, 2009).", "r²SCAN+U can choose the wrong magnetic order, or give one to a crystal that really has none."], "caution": "The crystal's structure or ground state is in some doubt; see the notes after the results.", "values": {"filled_shells": {"K 3p": {"electrons_per_atom": 6.0, "centre_eV": -13.6, "lower_mark_eV": -13.6, "upper_mark_eV": -13.6}, "Ce 5d": {"electrons_per_atom": 1.0, "centre_eV": -5.38, "lower_mark_eV": -6.7, "upper_mark_eV": -3.3}, "Ce 4f": {"electrons_per_atom": 1.2, "centre_eV": -0.33, "lower_mark_eV": -4.2, "upper_mark_eV": 0.0}, "Cr 3d": {"electrons_per_atom": 3.9, "centre_eV": -6.16, "lower_mark_eV": -6.7, "upper_mark_eV": -5.7}, "O 2p": {"electrons_per_atom": 4.7, "centre_eV": -4.56, "lower_mark_eV": -6.4, "upper_mark_eV": -3.0}}, "shares_within_0.3_eV_of_the_valence_band_top_percent": {"Ce 4f": 99}, "shares_within_0.3_eV_of_the_conduction_band_bottom_percent": {"Cr 3d": 52, "O 2p": 34, "Ce 5d": 6, "Ce 4f": 2, "the rest": 6}, "shares_of_the_highest_filled_state_percent": {"Ce 4f": 99}, "shares_of_the_lowest_empty_state_percent": {"Cr 3d": 54, "O 2p": 29, "Ce 5d": 13, "the rest": 4}, "other_spins_edge_below_the_valence_band_top_eV": 2.79, "other_spins_edge_above_the_conduction_band_bottom_eV": 0.03, "top_and_bottom_have_opposite_spins": false}, "structure": {"cell": {"a": 5.796, "c": 7.617}, "sites": [["K", "1a", 0, 0, 0], ["Ce", "1b", 0, 0, 0.5], ["Cr", "2d", "1/3", "2/3", 0.2241], ["O", "2d", "1/3", "2/3", 0.0152], ["O", "6i", 0.1778, 0.8222, 0.2966]], "relaxed_in": "r²SCAN+U (U = 1 eV on Ce and 1 eV on Cr)", "starting_structure": "a calculated one from the Alexandria database"}, "ground_state": {"method": "r²SCAN+U", "program": "dft", "energy_above_hull_meV_per_atom": 63, "magnetic_order": "ferromagnetic", "kind_of_order_is_decided_in_this_method": false}, "notes_on_the_results": {"notes": ["The highest energy at which K 3p holds most of the states is −13.58 eV, and the next band begins 6.75 eV above that.", "The remaining notes are on the crystal's structure and ground state.", "The magnetic order is undecided, since the lowest states are too close to rank with confidence.", "The electrons with a U may settle in several states, and this is the lowest that a search found in this cell."]}, "run_times": {"this_property": ["r²SCAN+U single point with density of states (12 atoms, 144 k-points, 968-point k-mesh for the density of states, spin-polarised): 2.0 min on 16 vCPUs (Intel Xeon)."]}}